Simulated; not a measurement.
{"material": "amorphous Be₀.₇Si₀.₃O₁.₃ on monolayer WS₂", "family": "amorphous insulators on monolayer channels", "design": {"channel": "WS2", "host": "Be", "guest": "Si", "share": 0.3, "nitrogen": 0}, "what": "one periodic stack of amorphous Be₀.₇Si₀.₃O₁.₃ and monolayer WS₂, with two interfaces", "formula": "Be45W12H8O87S24Si19", "method": "A stack is periodic, with one perfect trigonal prismatic sheet of 12 formula units between the two faces of a film of the insulator. The film was melted and quenched alone by the learned potential PET-MAD, with every mass set to 25 u, and four hydrogens on each face, which extra anions balance (two H₂O in an oxide). Restraints kept it within 21 Å, the anions apart, and each hydrogen on an anion near its face. That potential, with D3's dispersion, laid the sheet on the film and set the stack's height. Then r²SCAN+rVV10 relaxed its atoms for up to about eight steps at Γ, and r²SCAN at one other k-point lined up the sheet and the film's middle by the potentials at their atoms. The insulator's edges are medians over 6 cells of the glass alone, which PET-MAD quenched and r²SCAN relaxed. They are from PBE0 with 1/ε∞ of exact exchange, in one snapshot of PET-MAD's zero-point and 300 K vibrations. The sheet is cut from the 2H crystal, as r²SCAN+rVV10 relaxes that. Its edges are the free sheet's in HSE06, each moved as spin–orbit coupling moves r²SCAN's. The code is our DFT code, but for the crystal, the spin–orbit shifts and the glass's ε∞, which are VASP's.", "check_against_measurements": {"summary": "This method failed its check, against 20 barriers for holes by photoemission on MoS₂ and WS₂ of one or more layers. A change of insulator was 1.31 eV off (root mean square), where 0.5 was allowed and predicting no change gives 1.28. The values were 1.0 eV off, and the worst, one each of TiO₂ and ZnO, 2.5 eV. Three changes of channel on silica were 0.95 eV off, against 0.57. Six conduction edges by internal photoemission were from 0.4 eV too low to 1.4 eV too high. These figures are from before hydrogen was tethered to the anions in the melt. The channel's gap, which the barrier for electrons subtracts, is unchecked, as are the density, the permittivity and the bonds.", "properties": {}}, "caveats": ["The barriers rest on the dipoles of the film's faces, which the potential and the assumed amount of hydrogen set, and the standard errors leave that out. The potential feels no long-range field, and nothing keeps a film unpolarised. So a stack's barriers are for the film's middle, between faces whose own can differ by 2 eV. An insulator that is grown on a sheet may meet it quite differently, and its screening of the sheet's gap isn't included.", "A stack has a gap if r²SCAN gives it over 0.3 eV at its one k-point. The others are averaged in, and the mean is unsound if they are the majority.", "By our own rule, a cell is partly crystallised if its cations' strongest Bragg peak is over half a perfect crystal's. Glassy ones have 0.15 to 0.4 of it, and some lie between.", "The hybrid's gaps of these glasses can miss those of real films by about 2 eV either way. Silica's is 9.9 eV against a measured 8.9 (Afanas'ev and Stesmans, 2000).", "The quick quench leaves defects in some films, such as molecules of water, or silicon with under four anions."], "this_stack": {"electron_barrier_ev": 1.653, "hole_barrier_ev": 4.813, "r2scan_gap_at_one_k_point_ev": 2.492}, "mean_of_all_stacks": {"electron_barrier_ev": 2.734, "hole_barrier_ev": 3.732, "percent_with_a_gap": 100.0}, "partly_crystallised": false, "strongest_bragg_peak_of_the_cations": 0.161, "closest_pair_across_without_hydrogen": {"atoms": "S–O", "angstrom": 2.93}, "hydrogens_on_no_anion": 0, "oxygens_with_two_or_more_hydrogens": 0, "silicons_with_under_four_anions": 0, "quench_ps": 14.7, "structure_from_learned_potential": {"lattice_angstrom": [[10.97, 0.0, 0.0], [-5.485, 9.5, 0.0], [0.0, 0.0, 26.455]], "sites_fractional": [["W", 0.1675, 0.6887, 0.0558], ["S", 0.8327, 0.3544, 0.9976], ["S", 0.8343, 0.3552, 0.1156], ["W", 0.3327, 0.0207, 0.0569], ["S", 0.9999, 0.688, 0.9971], ["S", 0.0016, 0.6888, 0.1154], ["W", 0.1664, 0.1876, 0.056], ["S", 0.8341, 0.855, 0.9972], ["S", 0.8336, 0.8547, 0.1154], ["W", 0.3338, 0.5229, 0.0547], ["S", 0.9997, 0.1878, 0.9973], ["S", 0.0009, 0.1892, 0.1151], ["W", 0.5, 0.8547, 0.0561], ["S", 0.1655, 0.5214, 0.9963], ["S", 0.1683, 0.5223, 0.1142], ["W", 0.5002, 0.3554, 0.0567], ["S", 0.1674, 0.021, 0.9973], ["S", 0.1668, 0.0223, 0.1154], ["W", 0.667, 0.6881, 0.0561], ["S", 0.3338, 0.3535, 0.9966], ["S", 0.3324, 0.3575, 0.1137], ["W", 0.8333, 0.021, 0.0564], ["S", 0.5018, 0.6897, 0.9964], ["S", 0.4991, 0.6874, 0.1147], ["W", 0.6671, 0.1883, 0.0568], ["S", 0.3342, 0.8564, 0.9971], ["S", 0.3336, 0.8546, 0.1154], ["W", 0.834, 0.5218, 0.0566], ["S", 0.4992, 0.1879, 0.9988], ["S", 0.4999, 0.1885, 0.1156], ["W", 0.0003, 0.8546, 0.0563], ["S", 0.6669, 0.5205, 0.9974], ["S", 0.6665, 0.5217, 0.1156], ["W", 0.0004, 0.3553, 0.056], ["S", 0.6674, 0.0224, 0.9976], ["S", 0.6664, 0.0214, 0.1155], ["Be", 0.0637, 0.3173, 0.6417], ["O", 0.4636, 0.2881, 0.883], ["O", 0.3363, 0.8837, 0.7876], ["Be", 0.746, 0.137, 0.5335], ["O", 0.3557, 0.5031, 0.4528], ["O", 0.1264, 0.4642, 0.4971], ["Be", 0.986, 0.6475, 0.5044], ["O", 0.6679, 0.6071, 0.4154], ["O", 0.9522, 0.5152, 0.453], ["Si", 0.4146, 0.1826, 0.2468], ["Be", 0.3186, 0.3587, 0.4235], ["O", 0.0365, 0.341, 0.5845], ["O", 0.6509, 0.0177, 0.491], ["Be", 0.6713, 0.2704, 0.3681], ["Be", 0.0805, 0.7313, 0.3206], ["Be", 0.3099, 0.1777, 0.7604], ["O", 0.1732, 0.2189, 0.4376], ["Be", 0.6336, 0.7882, 0.6656], ["O", 0.9391, 0.8704, 0.7681], ["O", 0.1546, 0.1186, 0.728], ["Si", 0.7806, 0.9292, 0.5798], ["O", 0.3371, 0.1733, 0.3007], ["Be", 0.9515, 0.6843, 0.8313], ["O", 0.4701, 0.0331, 0.6569], ["O", 0.4316, 0.2164, 0.716], ["O", 0.787, 0.8498, 0.3623], ["Be", 0.4826, 0.0023, 0.5871], ["O", 0.473, 0.9346, 0.3039], ["Si", 0.4749, 0.7263, 0.582], ["O", 0.8532, 0.2909, 0.5103], ["Be", 0.8737, 0.7842, 0.6404], ["O", 0.1452, 0.5933, 0.7472], ["O", 0.7569, 0.2606, 0.4163], ["Be", 0.8063, 0.7944, 0.8024], ["Si", 0.4254, 0.1522, 0.6609], ["O", 0.628, 0.8246, 0.55], ["O", 0.918, 0.2385, 0.6728], ["O", 0.5597, 0.8439, 0.7035], ["Be", 0.0838, 0.9988, 0.7693], ["Be", 0.6434, 0.5891, 0.7107], ["O", 0.7451, 0.9545, 0.6363], ["O", 0.3664, 0.9892, 0.5488], ["O", 0.4816, 0.6881, 0.3753], ["O", 0.5115, 0.1585, 0.8092], ["O", 0.8089, 0.3801, 0.6293], ["Be", 0.4467, 0.6, 0.3232], ["O", 0.3864, 0.9663, 0.4505], ["O", 0.2595, 0.0642, 0.3837], ["O", 0.1327, 0.7803, 0.4991], ["O", 0.345, 0.0008, 0.8788], ["Be", 0.6488, 0.8618, 0.4912], ["O", 0.3772, 0.0258, 0.2291], ["O", 0.3784, 0.3903, 0.6085], ["Be", 0.6476, 0.7117, 0.3702], ["Be", 0.2797, 0.5059, 0.5077], ["Si", 0.597, 0.4817, 0.3721], ["O", 0.886, 0.1017, 0.4117], ["Si", 0.0928, 0.4982, 0.4395], ["Be", 0.5621, 0.0411, 0.3419], ["O", 0.3655, 0.6093, 0.5463], ["O", 0.747, 0.7409, 0.6859], ["Si", 0.1866, 0.5948, 0.6852], ["O", 0.2885, 0.7483, 0.2401], ["Be", 0.2698, 0.7579, 0.7506], ["O", 0.0623, 0.3721, 0.4032], ["Si", 0.3407, 0.8965, 0.2691], ["Si", 0.6649, 0.9099, 0.7533], ["O", 0.2347, 0.6417, 0.4205], ["O", 0.4314, 0.355, 0.3881], ["O", 0.3487, 0.2449, 0.2059], ["O", 0.8781, 0.652, 0.6171], ["Be", 0.4999, 0.0259, 0.7875], ["O", 0.5788, 0.5774, 0.3279], ["O", 0.2176, 0.0373, 0.7997], ["Si", 0.4874, 0.1563, 0.8687], ["O", 0.5043, 0.1476, 0.3697], ["Be", 0.9871, 0.5118, 0.7634], ["Be", 0.8516, 0.9448, 0.4186], ["Be", 0.3925, 0.2049, 0.3569], ["O", 0.673, 0.7936, 0.7877], ["O", 0.3212, 0.5573, 0.2929], ["Si", 0.2442, 0.9225, 0.8303], ["Be", 0.0196, 0.2055, 0.5609], ["Be", 0.4, 0.5011, 0.6535], ["O", 0.4873, 0.4945, 0.698], ["O", 0.0587, 0.582, 0.6513], ["O", 0.6037, 0.9922, 0.3948], ["O", 0.866, 0.0767, 0.5502], ["O", 0.8417, 0.8241, 0.5837], ["Be", 0.45, 0.8769, 0.6668], ["Be", 0.0338, 0.2257, 0.4159], ["O", 0.1124, 0.1971, 0.6352], ["O", 0.1641, 0.2228, 0.5415], ["O", 0.6423, 0.5163, 0.5648], ["Be", 0.2381, 0.2704, 0.5938], ["Be", 0.6966, 0.4974, 0.5144], ["O", 0.5161, 0.6656, 0.6304], ["O", 0.8316, 0.6517, 0.5043], ["Be", 0.8329, 0.0784, 0.6765], ["Si", 0.387, 0.6518, 0.4247], ["O", 0.828, 0.7146, 0.8471], ["Be", 0.1846, 0.1659, 0.4935], ["Be", 0.1488, 0.0467, 0.4239], ["O", 0.6738, 0.3774, 0.4825], ["O", 0.224, 0.4784, 0.666], ["Si", 0.8019, 0.3577, 0.4655], ["Be", 0.6676, 0.2599, 0.6047], ["Be", 0.771, 0.1324, 0.3923], ["Si", 0.9477, 0.8736, 0.3537], ["O", 0.9559, 0.734, 0.345], ["Be", 0.784, 0.4706, 0.7609], ["O", 0.1054, 0.6096, 0.3108], ["O", 0.1179, 0.4699, 0.2289], ["Be", 0.7695, 0.7074, 0.4595], ["O", 0.6181, 0.1707, 0.9026], ["O", 0.726, 0.172, 0.3337], ["Be", 0.5221, 0.4042, 0.5982], ["Si", 0.1286, 0.0801, 0.6686], ["O", 0.6248, 0.0115, 0.7815], ["O", 0.1029, 0.7858, 0.8441], ["O", 0.7585, 0.8421, 0.4639], ["Be", 0.8577, 0.3353, 0.6812], ["O", 0.8228, 0.9982, 0.7259], ["Si", 0.9306, 0.5398, 0.6124], ["O", 0.6436, 0.1297, 0.5768], ["Be", 0.7913, 0.6648, 0.567], ["O", 0.4471, 0.8455, 0.6056], ["O", 0.9883, 0.9257, 0.6682], ["Be", 0.4951, 0.3885, 0.7379], ["O", 0.536, 0.276, 0.621], ["O", 0.6645, 0.4921, 0.7475], ["O", 0.2129, 0.0457, 0.4821], ["O", 0.5848, 0.278, 0.2515], ["O", 0.3799, 0.3299, 0.7828], ["O", 0.2089, 0.8848, 0.3036], ["O", 0.049, 0.0013, 0.3178], ["O", 0.8629, 0.408, 0.7297], ["O", 0.3045, 0.7621, 0.6926], ["Si", 0.5309, 0.9543, 0.4488], ["O", 0.907, 0.5526, 0.8004], ["O", 0.2621, 0.0836, 0.6407], ["Si", 0.2625, 0.935, 0.5026], ["O", 0.972, 0.5412, 0.5533], ["O", 0.9943, 0.9326, 0.4139], ["O", 0.4825, 0.7872, 0.4626], ["Be", 0.1978, 0.0226, 0.3192], ["O", 0.6816, 0.4094, 0.3535], ["Si", 0.207, 0.5946, 0.2707], ["Be", 0.0025, 0.4117, 0.5401], ["Be", 0.3793, 0.0451, 0.4017], ["Be", 0.8736, 0.8821, 0.7161], ["H", 0.6247, 0.3575, 0.2742], ["H", 0.0476, 0.4803, 0.2108], ["H", 0.2961, 0.2851, 0.2203], ["H", 0.7734, 0.1992, 0.3018], ["H", 0.4322, 0.2941, 0.9164], ["H", 0.6453, 0.1008, 0.8977], ["H", 0.4086, 0.3415, 0.8176], ["H", 0.7422, 0.637, 0.8597]]}, "structure_after_r2scan": {"lattice_angstrom": [[10.97, 0.0, 0.0], [-5.485, 9.5, 0.0], [0.0, 0.0, 26.455]], "sites_fractional": [["W", 0.1755, 0.7196, 0.0538], ["S", 0.8419, 0.3859, 0.9948], ["S", 0.843, 0.3865, 0.1136], ["W", 0.3415, 0.052, 0.0545], ["S", 0.0083, 0.7193, 0.9946], ["S", 0.0092, 0.7194, 0.1134], ["W", 0.1755, 0.2193, 0.054], ["S", 0.842, 0.8861, 0.9948], ["S", 0.842, 0.8857, 0.1136], ["W", 0.3421, 0.5535, 0.0533], ["S", 0.0085, 0.2189, 0.9948], ["S", 0.0094, 0.22, 0.1134], ["W", 0.5087, 0.8861, 0.0543], ["S", 0.175, 0.553, 0.9942], ["S", 0.1763, 0.5537, 0.1128], ["W", 0.5085, 0.3861, 0.0545], ["S", 0.1756, 0.0524, 0.9948], ["S", 0.1747, 0.0524, 0.1135], ["W", 0.6754, 0.7194, 0.0542], ["S", 0.3423, 0.3856, 0.9945], ["S", 0.3415, 0.3879, 0.1127], ["W", 0.8423, 0.0525, 0.0544], ["S", 0.5096, 0.7206, 0.9946], ["S", 0.5081, 0.7189, 0.1133], ["W", 0.6761, 0.2193, 0.0543], ["S", 0.3425, 0.8864, 0.9948], ["S", 0.3415, 0.8852, 0.1135], ["W", 0.8422, 0.5526, 0.0541], ["S", 0.5084, 0.2186, 0.9959], ["S", 0.5093, 0.219, 0.1135], ["W", 0.0086, 0.8859, 0.054], ["S", 0.6753, 0.5525, 0.9949], ["S", 0.6755, 0.5527, 0.1136], ["W", 0.0091, 0.3865, 0.0539], ["S", 0.6759, 0.0526, 0.9953], ["S", 0.6755, 0.0525, 0.1138], ["Be", 0.0633, 0.3087, 0.6427], ["O", 0.4651, 0.2853, 0.8791], ["O", 0.3352, 0.8812, 0.7848], ["Be", 0.7443, 0.1292, 0.533], ["O", 0.3537, 0.4957, 0.4547], ["O", 0.1232, 0.4566, 0.4975], ["Be", 0.9802, 0.6357, 0.5046], ["O", 0.6626, 0.5985, 0.4169], ["O", 0.9479, 0.505, 0.453], ["Si", 0.4125, 0.1772, 0.2458], ["Be", 0.3153, 0.3508, 0.4244], ["O", 0.0359, 0.3303, 0.5847], ["O", 0.6429, 0.0095, 0.4911], ["Be", 0.668, 0.2617, 0.3674], ["Be", 0.0774, 0.7244, 0.3206], ["Be", 0.3056, 0.1774, 0.7633], ["O", 0.1699, 0.2102, 0.4381], ["Be", 0.6301, 0.7797, 0.6678], ["O", 0.9391, 0.8613, 0.7687], ["O", 0.1486, 0.1109, 0.7297], ["Si", 0.7758, 0.9202, 0.5811], ["O", 0.3311, 0.1659, 0.2994], ["Be", 0.9554, 0.6789, 0.8338], ["O", 0.4815, 0.0342, 0.6759], ["O", 0.4239, 0.2214, 0.7181], ["O", 0.7824, 0.8406, 0.3636], ["Be", 0.4863, 0.9925, 0.5768], ["O", 0.4643, 0.9249, 0.3039], ["Si", 0.4693, 0.7263, 0.5841], ["O", 0.8522, 0.281, 0.5099], ["Be", 0.8706, 0.7758, 0.6417], ["O", 0.141, 0.5868, 0.7472], ["O", 0.7518, 0.2495, 0.4163], ["Be", 0.8089, 0.7868, 0.8046], ["Si", 0.4258, 0.1424, 0.6676], ["O", 0.6221, 0.8192, 0.5512], ["O", 0.9162, 0.2307, 0.6734], ["O", 0.5598, 0.8361, 0.7062], ["Be", 0.0824, 0.9914, 0.771], ["Be", 0.6421, 0.5835, 0.7126], ["O", 0.7428, 0.9479, 0.6374], ["O", 0.3664, 0.9761, 0.5434], ["O", 0.4781, 0.6786, 0.3758], ["O", 0.5138, 0.1574, 0.8046], ["O", 0.8049, 0.3707, 0.6304], ["Be", 0.4453, 0.5922, 0.3232], ["O", 0.3782, 0.9517, 0.447], ["O", 0.2556, 0.0572, 0.3826], ["O", 0.1267, 0.7675, 0.4973], ["O", 0.3564, 0.0001, 0.8761], ["Be", 0.6441, 0.8539, 0.4921], ["O", 0.3721, 0.0191, 0.2287], ["O", 0.3771, 0.3834, 0.6091], ["Be", 0.644, 0.7023, 0.3713], ["Be", 0.2772, 0.5045, 0.5094], ["Si", 0.5938, 0.473, 0.3733], ["O", 0.8819, 0.0926, 0.4126], ["Si", 0.0894, 0.4895, 0.4396], ["Be", 0.5585, 0.0332, 0.3405], ["O", 0.3564, 0.6125, 0.5481], ["O", 0.7447, 0.7331, 0.6865], ["Si", 0.1842, 0.5857, 0.686], ["O", 0.2808, 0.7392, 0.2397], ["Be", 0.267, 0.7516, 0.7501], ["O", 0.0603, 0.3631, 0.4038], ["Si", 0.3338, 0.8883, 0.2679], ["Si", 0.6646, 0.9019, 0.7561], ["O", 0.2319, 0.6327, 0.4211], ["O", 0.427, 0.3466, 0.3885], ["O", 0.36, 0.2518, 0.2053], ["O", 0.8779, 0.645, 0.6179], ["Be", 0.5004, 0.0227, 0.7837], ["O", 0.5771, 0.5689, 0.3289], ["O", 0.2171, 0.0343, 0.8013], ["Si", 0.4949, 0.1574, 0.8645], ["O", 0.5004, 0.1394, 0.3682], ["Be", 0.9839, 0.5046, 0.7648], ["Be", 0.8473, 0.9356, 0.4193], ["Be", 0.3877, 0.1968, 0.3554], ["O", 0.6755, 0.785, 0.7891], ["O", 0.3213, 0.5532, 0.2928], ["Si", 0.2481, 0.919, 0.8299], ["Be", 0.0163, 0.1947, 0.5605], ["Be", 0.3968, 0.4947, 0.6547], ["O", 0.4858, 0.493, 0.6994], ["O", 0.0559, 0.57, 0.6514], ["O", 0.5998, 0.9825, 0.394], ["O", 0.8617, 0.0667, 0.5505], ["O", 0.8339, 0.8127, 0.5848], ["Be", 0.4543, 0.8786, 0.6713], ["Be", 0.0303, 0.2164, 0.4164], ["O", 0.1151, 0.188, 0.6364], ["O", 0.1608, 0.2099, 0.5422], ["O", 0.6404, 0.5027, 0.5673], ["Be", 0.2359, 0.2644, 0.5944], ["Be", 0.694, 0.4863, 0.5162], ["O", 0.5091, 0.6616, 0.6315], ["O", 0.8266, 0.6418, 0.5056], ["Be", 0.8305, 0.0704, 0.6782], ["Si", 0.384, 0.6426, 0.4252], ["O", 0.8359, 0.7141, 0.85], ["Be", 0.1808, 0.1545, 0.4936], ["Be", 0.1461, 0.0397, 0.4229], ["O", 0.6722, 0.3672, 0.4839], ["O", 0.2196, 0.4673, 0.6667], ["Si", 0.7988, 0.3471, 0.4653], ["Be", 0.6625, 0.2491, 0.6073], ["Be", 0.7674, 0.1227, 0.3917], ["Si", 0.9431, 0.8647, 0.354], ["O", 0.9521, 0.7256, 0.3455], ["Be", 0.7808, 0.4633, 0.7635], ["O", 0.1058, 0.6043, 0.3129], ["O", 0.1123, 0.4578, 0.2319], ["Be", 0.7646, 0.6982, 0.4609], ["O", 0.6311, 0.1799, 0.8965], ["O", 0.7232, 0.1633, 0.3332], ["Be", 0.5194, 0.3918, 0.6013], ["Si", 0.129, 0.0701, 0.6705], ["O", 0.6241, 0.0021, 0.7849], ["O", 0.1087, 0.7806, 0.8442], ["O", 0.7546, 0.8339, 0.4653], ["Be", 0.8551, 0.3273, 0.6829], ["O", 0.8217, 0.9905, 0.7274], ["Si", 0.9271, 0.5301, 0.6132], ["O", 0.6404, 0.1233, 0.5763], ["Be", 0.7876, 0.6543, 0.5686], ["O", 0.4516, 0.8534, 0.6076], ["O", 0.9859, 0.9173, 0.6689], ["Be", 0.4903, 0.3864, 0.7405], ["O", 0.5299, 0.2604, 0.6242], ["O", 0.6618, 0.4862, 0.7493], ["O", 0.2091, 0.035, 0.4811], ["O", 0.5827, 0.2638, 0.2534], ["O", 0.3734, 0.3303, 0.7854], ["O", 0.2016, 0.8776, 0.3021], ["O", 0.0418, 0.9929, 0.3178], ["O", 0.8592, 0.4, 0.7313], ["O", 0.304, 0.7522, 0.6921], ["Si", 0.5259, 0.9445, 0.4477], ["O", 0.9061, 0.5473, 0.8018], ["O", 0.2622, 0.0647, 0.6459], ["Si", 0.2572, 0.9218, 0.4987], ["O", 0.9668, 0.5301, 0.5539], ["O", 0.9911, 0.925, 0.4142], ["O", 0.4793, 0.7786, 0.4628], ["Be", 0.191, 0.0151, 0.3166], ["O", 0.6812, 0.4031, 0.3561], ["Si", 0.2035, 0.5871, 0.2714], ["Be", 0.9996, 0.4019, 0.5408], ["Be", 0.3739, 0.0339, 0.3986], ["Be", 0.8726, 0.8748, 0.7176], ["H", 0.6263, 0.3581, 0.2667], ["H", 0.0423, 0.4646, 0.2123], ["H", 0.2988, 0.2847, 0.2174], ["H", 0.77, 0.1919, 0.3011], ["H", 0.4547, 0.3006, 0.9143], ["H", 0.6726, 0.1253, 0.8855], ["H", 0.4012, 0.3408, 0.8205], ["H", 0.7545, 0.645, 0.8681]]}, "definitions": "The barrier for holes is the channel's valence edge less the insulator's, and that for electrons is the insulator's conduction edge less the channel's. By our own rule, the glass's valence edge passes over one filled level for every 20 anions, which in oxides usually puts it 0.2 to 0.7 eV under the highest, and with nitrogen can put it further. Its conduction edge passes over up to as many empty levels that are spread over fewer than ten atoms.", "run_times": ["r²SCAN and HSE06 on the channel in our DFT code, 2 runs (3 to 12 atoms): 22 to 28 s each on 16 vCPUs (AMD EPYC, Intel Xeon).", "melt, quench and vibrations of the glass with PET-MAD, 6 runs (138 atoms): 3,272 to 3,628 s each on 4 vCPUs (AMD EPYC).", "r²SCAN relaxation of the glass in our DFT code, 6 runs (138 atoms): 117 to 315 s each on 16 vCPUs (AMD EPYC).", "levels of the glass in our DFT code, once with HSE06 and twice with dielectric-dependent PBE0, 6 runs (138 atoms): 166 to 280 s each on 16 vCPUs (AMD EPYC, Intel Xeon).", "melt and quench of the film with PET-MAD, 16 runs (159 atoms): 1,668 to 4,202 s each on 4 vCPUs (AMD EPYC, Intel Xeon).", "relaxation of the sheet on the film with PET-MAD and D3, 16 runs (195 atoms): 290 to 954 s each on 4 vCPUs (AMD EPYC, Intel Xeon).", "r²SCAN+rVV10 relaxation of the stack in our DFT code, 16 runs (195 atoms): 58 to 148 s each on 16 vCPUs (AMD EPYC, Intel Xeon)."]}